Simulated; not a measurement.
{"material": "amorphous Zn₄₇Sn₃₇Ga₁₆ oxide", "family": "amorphous oxide semiconductors", "design": {"base": "Zn", "second": "Sn", "second_percent": 37, "third": "Ga", "third_percent": 16, "fourth": null, "fourth_percent": 0}, "nominal_atomic_percent": {"Ga": 6.53, "O": 59.18, "Sn": 15.1, "Zn": 19.18}, "method": "One cell of this glass, which learned potentials quenched from the melt and DFT then relaxed. One cell's values scatter about the glass's. Springs kept the hot anions from pairing. So fast a quench leaves more disorder than a real glass has, and the composition may really crystallise or unmix. VASP then calculated the cells in r²SCAN+rVV10 at one k-point, without spin. A cell counts as relaxed if no force is over 0.15 eV/Å. A learned potential proposes how the ions follow a strain or a field, and directions in which it slides are pinned. That can leave one cell's modulus a fifth too high. The moduli are Voigt's averages, an upper bound. Neighbours are counted within 1.32 times the cation's usual distance to its three nearest anions, and their means are over the cations. The mean bond length averages each kind of bond's median. The formation energy is from the elements' crystals and molecules, whose runs had their own cutoff and k-meshes, with no correction. The electrons' responses are plain r²SCAN's. The spectrum is of independent electrons on a finer mesh, with the empty bands raised by HSE06's shift. Tauc's line is fitted where α is 30,000 to 200,000 per cm, and no gap is given where it ends well below the cells' lowest transitions. The index is at 633 nm, from ε∞ in a finite field, with that spectrum's dispersion.", "check_against_measurements": {"summary": "Against measurements on dense films and bulk glasses of oxides and oxynitrides, this method's mean error, and its root-mean-square error in a change, were: density 1% low and 5% (45 cases); Young's modulus 18% low and 21% (29 cases); index 1% high and 3% (34 cases); dielectric constant κ 3% low and 37% (76 cases); Tauc gap 13% low and 23% (31 cases, and 1 with no value). Over amorphous materials of all sorts, they were 1% high and 2% for 50 bond lengths, and 1% high and 13% for 53 coordination numbers. No formation energy or thermal conductivity was compared.", "properties": {"density": {"bar": "met", "least_change_taken_as_resolved": "12%"}, "Young's modulus": {"bar": "missed, with an error in a change of 21% (23% among films), against a bar of 11% and 64% for predicting no change", "least_change_taken_as_resolved": "26%"}, "refractive index": {"bar": "missed, with an error in a change of 4.1% among films, against a bar of 3.5% and 19% for predicting no change", "least_change_taken_as_resolved": "7%"}, "dielectric constant κ": {"bar": "missed, with an error in a change of 37% (45% among films), against a bar of 15% and 90% for predicting no change", "least_change_taken_as_resolved": "57%"}, "mean bond length": {"bar": "missed, with an error in a change of 2.7% among films, against a bar of 2% and 22% for predicting no change", "least_change_taken_as_resolved": "4%"}, "mean coordination number": {"bar": "missed, with an error in a change of 13% (15% among films), against a bar of 10% and 69% for predicting no change", "least_change_taken_as_resolved": "17%"}}}, "atoms_in_the_cell": {"Ga": 6, "O": 58, "Sn": 15, "Zn": 19}, "density_g_per_cm3": 6.155, "youngs_modulus_gpa": 120.716, "mean_coordination": 5.025, "mean_bond_length_angstrom": 2.022, "formation_energy_ev_per_atom": -1.749, "bulk_modulus_gpa": 126.132, "shear_modulus_gpa": 45.027, "failures": [], "structure_from_the_learned_potential": {"cubic_cell_side_angstrom": 10.574, "positions_angstrom": {"Ga": [[9.673, 10.531, 10.285], [8.297, 8.056, 1.599], [3.973, 5.378, 0.391], [2.197, 7.702, 0.039], [4.168, 6.04, 6.2], [4.859, 0.568, 7.617]], "O": [[1.316, 1.553, 6.997], [3.672, 9.687, 7.017], [0.46, 10.497, 3.42], [7.94, 8.243, 5.973], [9.379, 8.738, 0.117], [3.992, 4.449, 7.082], [7.304, 4.286, 3.02], [2.195, 1.655, 1.538], [5.712, 4.768, 0.245], [4.147, 9.868, 1.593], [6.824, 8.975, 0.874], [9.452, 0.106, 5.603], [2.569, 9.02, 9.363], [5.784, 2.125, 8.38], [5.052, 2.316, 3.206], [2.924, 0.029, 4.247], [10.553, 7.572, 4.765], [5.319, 9.885, 9.033], [6.969, 7.265, 2.751], [1.274, 4.488, 7.141], [2.985, 3.987, 9.96], [10.283, 4.086, 1.977], [9.046, 9.06, 2.976], [0.188, 3.524, 9.955], [5.353, 1.87, 0.472], [6.615, 2.935, 5.603], [9.895, 4.831, 4.75], [5.015, 8.711, 4.286], [3.265, 1.101, 9.006], [6.414, 0.221, 6.422], [9.381, 2.33, 4.031], [1.773, 5.168, 4.21], [4.272, 6.96, 1.647], [7.44, 5.478, 5.47], [3.909, 4.356, 2.094], [7.053, 4.945, 8.055], [9.015, 2.718, 7.06], [5.309, 7.214, 7.039], [0.89, 6.658, 9.614], [9.249, 0.86, 1.328], [1.915, 2.55, 4.475], [0.576, 0.8, 9.604], [2.363, 7.89, 3.603], [4.577, 5.85, 4.436], [1.388, 8.882, 1.287], [1.953, 6.046, 1.265], [3.553, 6.634, 9.592], [7.737, 7.738, 8.681], [9.023, 5.875, 10.229], [4.192, 1.703, 6.161], [8.198, 0.388, 9.133], [9.835, 6.789, 2.016], [7.002, 0.24, 3.77], [7.726, 3.158, 0.397], [10.316, 9.24, 8.188], [2.575, 7.031, 6.274], [1.288, 9.544, 6.159], [9.922, 6.786, 7.136]], "Sn": [[3.159, 8.866, 5.237], [9.69, 7.487, 9.105], [9.862, 8.788, 6.237], [0.219, 5.318, 0.475], [8.421, 3.629, 5.365], [1.748, 10.422, 8.207], [0.404, 8.321, 2.925], [1.189, 0.761, 5.101], [6.017, 3.372, 1.709], [3.117, 6.033, 3.049], [5.399, 8.508, 2.238], [8.997, 0.464, 3.354], [7.264, 6.662, 7.063], [0.76, 5.953, 5.795], [5.657, 1.396, 4.829]], "Zn": [[2.536, 5.245, 8.498], [6.996, 1.707, 9.886], [0.089, 3.053, 7.986], [9.535, 2.68, 0.852], [4.247, 8.269, 8.452], [4.377, 2.784, 9.547], [8.96, 5.314, 2.932], [7.051, 9.324, 9.543], [7.432, 4.833, 9.901], [2.396, 10.441, 2.219], [1.755, 2.284, 10.398], [3.171, 2.617, 2.815], [0.54, 3.599, 3.658], [5.837, 3.686, 7.24], [2.75, 3.063, 6.28], [8.218, 0.907, 7.12], [4.289, 0.159, 10.512], [6.394, 5.822, 3.877], [6.671, 9.278, 5.098]]}}, "structure_relaxed_by_dft": {"cubic_cell_side_angstrom": 10.564, "positions_angstrom": {"Ga": [[9.662, 10.519, 10.284], [8.293, 8.03, 1.591], [3.988, 5.391, 0.389], [2.203, 7.704, 0.044], [4.164, 6.032, 6.209], [4.854, 0.574, 7.611]], "O": [[1.307, 1.55, 6.994], [3.662, 9.677, 7.016], [0.469, 10.474, 3.431], [7.942, 8.224, 5.961], [9.381, 8.718, 0.112], [3.992, 4.444, 7.105], [7.3, 4.278, 3.019], [2.142, 1.681, 1.567], [5.728, 4.78, 0.259], [4.132, 9.857, 1.584], [6.824, 8.974, 0.87], [9.42, 0.097, 5.588], [2.572, 9.035, 9.366], [5.788, 2.127, 8.371], [5.046, 2.304, 3.191], [2.951, 0.041, 4.248], [10.549, 7.564, 4.761], [5.312, 9.883, 9.029], [6.96, 7.247, 2.742], [1.273, 4.482, 7.132], [2.98, 4.006, 9.957], [10.274, 4.079, 1.973], [9.041, 9.041, 2.973], [0.19, 3.518, 9.945], [5.327, 1.879, 0.465], [6.6, 2.901, 5.576], [9.882, 4.815, 4.751], [5.007, 8.702, 4.278], [3.252, 1.126, 8.996], [6.395, 0.209, 6.413], [9.361, 2.321, 4.01], [1.762, 5.168, 4.196], [4.267, 6.972, 1.644], [7.42, 5.454, 5.466], [3.916, 4.36, 2.097], [7.055, 4.935, 8.051], [9.004, 2.711, 7.039], [5.316, 7.217, 7.029], [0.909, 6.64, 9.59], [9.226, 0.848, 1.337], [1.915, 2.562, 4.481], [0.58, 0.799, 9.605], [2.36, 7.886, 3.605], [4.563, 5.838, 4.438], [1.382, 8.887, 1.284], [1.954, 6.051, 1.268], [3.567, 6.65, 9.576], [7.741, 7.73, 8.669], [9.027, 5.874, 10.227], [4.174, 1.707, 6.16], [8.195, 0.387, 9.117], [9.841, 6.776, 2.013], [6.981, 0.218, 3.749], [7.718, 3.139, 0.406], [10.319, 9.228, 8.172], [2.561, 7.019, 6.28], [1.289, 9.54, 6.14], [9.904, 6.765, 7.129]], "Sn": [[3.158, 8.854, 5.236], [9.695, 7.472, 9.091], [9.858, 8.78, 6.225], [0.232, 5.304, 0.473], [8.401, 3.609, 5.341], [1.741, 10.415, 8.199], [0.408, 8.311, 2.922], [1.212, 0.77, 5.093], [6.01, 3.367, 1.707], [3.111, 6.032, 3.046], [5.403, 8.517, 2.235], [8.984, 0.449, 3.362], [7.267, 6.647, 7.056], [0.751, 5.938, 5.785], [5.618, 1.364, 4.813]], "Zn": [[2.514, 5.261, 8.495], [6.984, 1.695, 9.879], [0.078, 3.051, 7.983], [9.53, 2.667, 0.861], [4.247, 8.262, 8.447], [4.373, 2.807, 9.518], [8.954, 5.315, 2.936], [7.044, 9.311, 9.525], [7.442, 4.825, 9.9], [2.386, 10.446, 2.209], [1.769, 2.279, 10.385], [3.165, 2.637, 2.816], [0.536, 3.587, 3.643], [5.847, 3.679, 7.216], [2.74, 3.077, 6.296], [8.196, 0.903, 7.113], [4.273, 0.167, 10.498], [6.379, 5.812, 3.871], [6.665, 9.252, 5.098]]}}, "run_times": ["melt and quench on the learned potential PET-MAD-S 1.6 (with VASP's single points, to correct its pressure), 6 runs (98 to 103 atoms): 1,836 to 3,783 s each on 16 vCPUs (AMD EPYC, Intel Xeon).", "r²SCAN+rVV10 relaxation in VASP, 6 runs (98 to 103 atoms): 551 to 1,131 s each on 16 vCPUs (AMD EPYC, Intel Xeon).", "r²SCAN response to a field in VASP, 4 runs (98 to 103 atoms): 1,974 to 4,562 s each on 16 vCPUs (AMD EPYC, Intel Xeon).", "r²SCAN+rVV10 force constants in VASP, 4 runs (98 to 103 atoms): 1,300 to 1,887 s each on 16 vCPUs (AMD EPYC, Intel Xeon).", "r²SCAN+rVV10 elastic constants in VASP, 6 runs (98 to 103 atoms): 2,944 to 5,923 s each on 16 vCPUs (AMD EPYC, Intel Xeon).", "HSE06 levels in VASP, 4 runs (98 to 103 atoms): 243 to 395 s each on 16 vCPUs (AMD EPYC, Intel Xeon).", "r²SCAN optical spectrum in VASP, 4 runs (98 to 103 atoms): 1,292 to 2,083 s each on 16 vCPUs (AMD EPYC, Intel Xeon)."]}